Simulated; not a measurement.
{"formula": "Na2CeN2", "space_group": "P-3m1", "property": "relaxed structure and formation energy", "method": {"name": "r²SCAN+rVV10", "program": "dft", "known_error": "On layered crystals in our tests, it missed measured formation enthalpies by 0.08 eV per atom and volumes by 1.9% on average. Its competing phases and elements may have used any of our builds. Put on one zero, their energies agreed within 0.13 meV per atom in nine of ten, but about one magnetic run in fifty ended in another state."}, "notes": ["The hull is built from a list of measured and predicted phases of these elements, in the same method. Most of those were relaxed by a learned potential and then loosely by DFT, which in a few left the potential's cell as it was.", "The formation energy is relative to bcc Na, fcc Ce and N₂ molecules.", "Our list of phases has no other structure of this formula, so none was compared.", "The gap in r²SCAN+rVV10 is typically 20 to 30% too narrow, by our tests."], "values": {"formation_energy_eV_per_atom": -0.779, "energy_above_hull_meV_per_atom": 62, "cohesive_energy_eV_per_atom": 4.02, "band_gap_eV": 1.52, "gap_is_direct": false, "least_direct_gap_eV": 1.79, "density_g_per_cm3": 4.78, "volume_Å3_per_atom": 14.89, "magnetic_order": "none", "dimensions_of_bonding": 3, "is_polar": false, "nearest_neighbours_Å": {"Na–N": 2.42, "Ce–N": 2.45}, "neighbours": {"Na": "4 N (3 at 2.42 and 1 at 2.75 Å) and 3 Na at 2.68 Å [NaN₄, with angles of 100 and 118°]", "Ce": "6 N at 2.45 Å, 6 Na at 3.16 Å and 6 Ce at 3.70 Å [CeN₆ octahedron, angles 82 to 98°]", "N": "4 Na (3 at 2.42 and 1 at 2.75 Å) and 3 Ce at 2.45 Å"}, "lowest_mixture_of_other_formulas": [{"formula": "NaCe2N3", "space_group": "Immm", "share_of_atoms": 0.6, "formation_energy_eV_per_atom": -1.354, "structure_is_from": "our own calculations"}, {"formula": "Na", "share_of_atoms": 0.25}, {"formula": "NaN2", "space_group": "P4/mmm", "share_of_atoms": 0.15, "formation_energy_eV_per_atom": -0.195, "structure_is_from": "OQMD"}], "energy_above_that_mixture_meV_per_atom": 62}, "structure": {"cell": {"a": 3.704, "c": 6.266}, "sites": [["Na", "2d", "1/3", "2/3", 0.3717], ["Ce", "1a", 0, 0, 0], ["N", "2d", "1/3", "2/3", 0.8107]], "relaxed_in": "r²SCAN+rVV10", "before_relaxation": {"source": "a calculated one from the Alexandria database", "space_group": "P-3m1", "cell": {"a": 3.716, "c": 6.666}, "sites": [["Na", "2d", "1/3", "2/3", 0.3557], ["Ce", "1a", 0, 0, 0], ["N", "2d", "1/3", "2/3", 0.8225]]}}, "notes_on_the_results": {"notes": ["DFT reaches this structure both by itself and after a learned potential has taken the relaxation's first steps. No distortion of lower symmetry was looked for, except any that an order of spins or orbitals brings, so the crystal may be unstable against one.", "Through its 4 N, Na shares edges with 3 Na and 3 Ce, and corners with 6 Na (Na–N–Na 100°) and 6 Ce. Through its 6 N, Ce shares edges with 6 Na and 6 Ce, and corners with 12 Na.", "The crystal's strongest bonds, judged by their lengths, formed layers before its relaxation, and now form a three-dimensional network. A bond that joins them, Na–N, has shortened from 3.11 to 2.75 Å.", "The relaxed crystal is itself among the listed phases, one built by analogy with a form of Li₂CeN₂.", "No moments survive from a start with parallel spins.", "The band gap is indirect, from K to A. The least direct gap lies at a point near k = (0.19, 0.21, 0.49). Here k is in the reciprocal axes of the conventional cell."]}, "run_times": {"relaxation_and_ground_state": ["The learned potential PET-MAD, first guess at the structure, which DFT may not use (5 atoms): 15 s on 4 vCPUs (Intel Xeon).", "r²SCAN+rVV10 single point, 3 runs (5 atoms): from 10 s (144 k-points, spin-polarised) to 10 s (600 k-points) on 4 vCPUs (Intel Xeon), summing to 30 s.", "r²SCAN+rVV10 relaxation, 2 runs (5 atoms, 7 steps): 11 s (81 k-points) and 16 s (144 k-points) on 4 vCPUs (Intel Xeon).", "r²SCAN+rVV10 single point with band energies, 3 runs (5 atoms, 144 k-points): from 6 s (bands at 83 k-points) to 10 s (bands at 126 k-points) on 4 vCPUs (Intel Xeon), summing to 23 s.", "Together these used 6.3 vCPU-minutes."]}}